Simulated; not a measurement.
{"formula": "Ho2Cu(SO4)2(TeO3)2", "space_group": "P-1", "property": "magnetic ordering temperature, exchange couplings and magnons", "method": {"name": "r²SCAN+U (U = 3 eV on Cu) fit to collinear orders' energies, with a classical Monte Carlo", "program": "Our DFT code and UppASD 6.0.2", "known_error": "Our tests had too few crystals with such spins to give its error."}, "notes": ["The couplings are from the energies of collinear orders, with the relaxed crystal held. 14 runs were made, in cells of up to 42 atoms. The k-meshes have 18 to 27 points.", "The magnons are from linear spin-wave theory without anisotropy.", "Without a U, this fit gave KCuF₃ five times its measured temperature, so with spins on Cu its temperatures may be far too high.", "The Curie–Weiss temperature is much rougher than an ordering temperature, and can have the wrong sign where couplings compete.", "A coupling's neighbours are the number of such pairs that an atom of its first site has, on average.", "With the same couplings, quantum spins S would have mean-field and Curie–Weiss temperatures (S + 1)/S times as large as these classical ones.", "With a U the couplings and magnons may still be too strong. Classical spins order too low, which can hide that in the temperature.", "The values leave out spin–orbit coupling.", "The remaining notes are on the crystal's structure and ground state.", "Ho is calculated as trivalent, with its 4f electrons held in the core, so their moment and levels are left out. Its PAW file is pslibrary's, regenerated with an added f projector that was set by agreement with VASP.", "VASP's runs for spin–orbit coupling didn't start from the ground state's filling of the orbitals, and with a U they may have ended in others.", "In our tests on ten oxides and oxychlorides of divalent Cu, the gap in r²SCAN with a U missed measured ones by 0.4 eV on average, and was from 1.0 too narrow to 0.4 too wide.", "The ground state's values with spin–orbit coupling are our DFT code's without it, plus the changes that VASP finds in r²SCAN+U, since our DFT code can't add it with our PAW files that hold 4f electrons in the core.", "r²SCAN+U can choose the wrong magnetic order, or give one to a crystal that really has none."], "caution": "Some of these results are doubtful; see the notes after them.", "structure": {"cell": {"a": 5.155, "b": 7.807, "c": 8.085, "alpha": 62.57, "beta": 74.01, "gamma": 85.19}, "sites": [["Ho", "2i", 0.0671, 0.2506, 0.5205], ["Cu", "1a", 0, 0, 0], ["Te", "2i", 0.4918, 0.7267, 0.1547], ["S", "2i", 0.2562, 0.7471, 0.7497], ["O", "2i", 0.1451, 0.5846, 0.739], ["O", "2i", 0.1412, 0.7456, 0.9368], ["O", "2i", 0.1768, 0.9222, 0.592], ["O", "2i", 0.2516, 0.5587, 0.39], ["O", "2i", 0.2513, 0.9274, 0.1588], ["O", "2i", 0.2723, 0.1878, 0.7534], ["O", "2i", 0.4476, 0.2609, 0.2874]], "relaxed_in": "r²SCAN+U (U = 3 eV on Cu)", "starting_structure": "a measured one from the Crystallography Open Database"}, "values": {"neel_temperature_without_4f_moments_K": null, "mean_field_temperature_without_4f_moments_K": 6.7, "curie_weiss_temperature_without_4f_moments_K": -6.6, "model_keeps_the_order": true, "magnon_bandwidth_meV": 3.5, "fastest_magnon_speed_km_per_s": 2.7, "slowest_magnon_speed_km_per_s": 0.1, "mean_spins_with_what_they_induce_μB": {"Cu": 1.0}, "chief_couplings": [{"pair": "Cu–Cu", "distance_Å": 5.15, "neighbours": 2, "spins": "opposed", "J_meV": -0.86}, {"pair": "Cu–Cu", "distance_Å": 7.81, "neighbours": 2, "spins": "opposed", "J_meV": 0.0}, {"pair": "Cu–Cu", "distance_Å": 8.08, "neighbours": 2, "spins": "opposed", "J_meV": 0.0}, {"pair": "Cu–Cu", "distance_Å": 8.26, "neighbours": 2, "spins": "parallel", "J_meV": 0.0}, {"pair": "Cu–Cu", "distance_Å": 8.31, "neighbours": 2, "spins": "parallel", "J_meV": 0.0}, {"pair": "Cu–Cu", "distance_Å": 8.86, "neighbours": 2, "spins": "opposed", "J_meV": 0.0}, {"pair": "Cu–Cu", "distance_Å": 8.99, "neighbours": 2, "spins": "parallel", "J_meV": 0.0}]}, "ground_state": {"method": "r²SCAN+U", "program": "our DFT code", "energy_above_hull_meV_per_atom": 0, "magnetic_order_without_4f_moments": "antiferromagnetic"}, "notes_on_the_results": {"notes": ["They are fitted to E = −Σ J e·e over pairs of unit vectors, so a positive J favours parallel spins. There are 7 couplings, out to 9.0 Å, which take in those of longer bonds. They have as many terms as there are energies, so nothing tests the fit. The 4f spins of Ho are left out, since those electrons are held in the core. So these results are for the other spins alone. In the real crystal the 4f spins couple to those, which can change the order, its temperature and its magnons, most where the other spins' own couplings are weak.", "All of one atom's couplings add up to: Cu +1.73 meV. In such a sum each counts as positive where it favours this order. In the model, parallel spins lie 1.7 meV per spin above this order, with the structure held.", "In the model this order is stable against every small turn, so no spiral, canting or other order lies lower.", "In a classical Monte Carlo (UppASD) it orders at 0.75 K, against 6.7 K in mean field. Its couplings of over a twentieth of the strongest join the spins only into chains. The Monte Carlo's figure then rests on what little holds the order together, and on the shape of the sample that was simulated, so it isn't given as a value. Whether and where the real crystal orders would also depend on quantum fluctuations and on the anisotropy, which is left out."]}, "run_times": {"this_property": ["Our DFT code, r²SCAN+U single point, 14 runs (42 atoms, spin-polarised): from 22 s (18 k-points) to 33 s (3×3×3 k-mesh) on 16 vCPUs (AMD EPYC), summing to 6.3 min.", "UppASD, classical Heisenberg Monte Carlo temperature scan with the model's ground state and spin waves (2 spins and 14 couplings per cell, supercells of some thousands of spins): 27 s on 16 vCPUs (AMD EPYC).", "Together these used 1.8 vCPU-hours."]}}